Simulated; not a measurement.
{"formula": "Bi10Mo3O24", "space_group": "C2", "property": "doping limits", "method": {"name": "r²SCAN supercells of the charged native defects, at one k-point, corrected for their size, and set against HSE06's band edges", "program": "VASP 6.6.1, with our DFT code for the band edges and the permittivity, and pydefect 0.10.1 for the correction", "known_error": "Where two crystals' limits differed by 0.75 eV or more, the one with the lower value had reached the higher measured carrier density in 26 of 26 p-type pairs, mostly against three oxides, and 36 of 47 n-type ones, and in wide gaps the limits can be too hopeful by 0.7 eV or more."}, "notes": ["A limit is the Fermi level at which the first of these native defects costs nothing, and says nothing of whether a dopant dissolves or is shallow.", "The remaining notes are on the crystal's structure and ground state.", "With spin–orbit coupling a gap in r²SCAN is usually too narrow, so it needn't be nearer the real one than the gap without."], "caution": "The crystal's structure or ground state is in some doubt; see the notes after the results.", "values": {"host_band_gap_eV": 3.82, "p_type_limit_above_valence_band_eV": null, "n_type_limit_below_conduction_band_eV": null, "growth_for_these_limits": "the best for each doping"}, "structure": {"cell": {"a": 23.734, "b": 5.658, "c": 8.729, "beta": 95.89}, "sites": [["Bi", "4c", 0.0367, 0.0003, 0.324], ["Bi", "4c", 0.0759, 0.5, 0.5907], ["Bi", "4c", 0.1483, 0.4789, 0.2475], ["Bi", "4c", 0.1929, 0.9182, 0.5458], ["Bi", "4c", 0.2397, 0.4764, 0.8126], ["Mo", "2a", 0, 0.5169, 0], ["Mo", "4c", 0.1265, 0.9575, 0.9251], ["O", "2b", 0, 0.2047, 0.5], ["O", "2b", 0, 0.7186, 0.5], ["O", "4c", 0.0102, 0.3472, 0.8353], ["O", "4c", 0.06, 0.6987, 0.0512], ["O", "4c", 0.0757, 0.892, 0.7666], ["O", "4c", 0.1029, 0.2669, 0.405], ["O", "4c", 0.1086, 0.1364, 0.0813], ["O", "4c", 0.1084, 0.7557, 0.4247], ["O", "4c", 0.171, 0.7153, 0.9892], ["O", "4c", 0.1757, 0.1386, 0.8372], ["O", "4c", 0.1757, 0.5725, 0.6438], ["O", "4c", 0.222, 0.7493, 0.3478], ["O", "4c", 0.2231, 0.2642, 0.313]], "relaxed_in": "r²SCAN", "starting_structure": "a calculated one from the Materials Project"}, "ground_state": {"method": "r²SCAN", "program": "our DFT code", "energy_above_hull_meV_per_atom": 0, "magnetic_order": "none"}, "notes_on_the_results": {"notes": ["The limits are from vacancies of Bi, Mo and O; the vacancy of a whole MoO₄ ion; interstitial Bi, Mo and O; the antisites O on Bi, O on Mo, Bi on O, Mo on O, Mo on Bi and Bi on Mo. Of the sites of Bi and O, only three each were calculated. Net charges are in brackets, with any spin. With its electrons paired, each is taken at its usual charges, or, if it has none, at growing charges of both signs, up to one that is too great for it, and beyond 4 only as far as its ions' full charges lead. Unpaired electrons are tried where one of those states has a level for them. A listed state needn't be the defect's stable one anywhere in the gap, and at a high charge may include carriers that the host traps beside it. No molecular ion was calculated as an interstitial. The supercell has 74 atoms, and its images lie 10.4 Å apart. There, at one mean-value k-point, away from Γ, VASP relaxed 177 defect structures with PBEsol, and then, with r²SCAN, each defect's best at each charge that it held. A relaxation stops, often at its first step in the second functional, once it is predicted to gain under 4 meV more in the first or 8 meV in the second, and that gain is counted. One that runs out of steps may have up to 50 meV left. The size correction (after Kumagai and Oba) uses a static permittivity of 24 to 39 by axis.", "Aligned by the mean electrostatic potential, HSE06's valence-band top lies 0.49 eV below r²SCAN's, and its conduction-band bottom 0.30 eV above r²SCAN's, whose gap is 3.03 eV with the supercell's settings. These values leave out spin–orbit coupling, which narrows the ground state's gap by 0.12 eV. HSE06 can make a gap this wide too narrow, and both limits too hopeful. In our tests the limits were up to 0.7 eV too hopeful in main-group oxides and nitrides, and the gaps fell shortest in salts, while those of titanates and a tantalate were about right. The chemical potentials are bounded by the crystal's competing phases, calculated in our DFT code with r²SCAN at 0 K, and by O₂ at 1000 K and 1 bar, with free energies from CODATA and the NIST-JANAF tables. Any lower form of its own formula is ignored.", "p-type limit: not settled, since the whole cell rearranged around one form of interstitial Mo (6+), one form of Mo on O (8+) and one form of Mo on Bi (3+), which might pin first. The structures that did settle put it at 1.52 eV or more, counted from the valence-band top into the gap. With the Fermi level at that value, the MoO₄ vacancy (2+) costs nothing. This is with chemical potentials, counted from the elements at 0 K, of −1.63 eV for Bi, −5.85 eV for Mo and −1.10 eV for O, in equilibrium with O₂ gas at 1000 K and 1 bar and solid Bi₂MoO₆ from the Materials Project.", "In that growth, with the Fermi level at the valence-band top, the formation energies, in the order in which the donors would pin it, are −3.03 eV for the MoO₄ vacancy (2+), −2.74 eV for the O vacancy (2+), −4.03 eV for Mo on Bi (3+), −8.39 eV for Mo on O (8+), −4.77 eV for Bi on O (5+), −6.23 eV for Mo on O (7+, spin 1/2), −2.32 eV for interstitial Bi (3+), −1.47 eV for Mo on Bi (2+, spin 1/2), −4.34 eV for Mo on O (6+), −2.77 eV for interstitial Bi (4+, spin 1/2), −3.35 eV for interstitial Bi (5+), −2.51 eV for Bi on O (4+, spin 1/2), −2.29 eV for Mo on O (5+, spin 1/2), −2.44 eV for interstitial Mo (6+), −1.72 eV for interstitial Mo (5+, spin 1/2), −0.54 eV for Bi on O (3+), −0.13 eV for Mo on O (4+), 0.54 eV for interstitial Bi (2+, spin 1/2), 2.19 eV for Mo on O (3+, spin 1/2), 2.29 eV for Bi on O (2+, spin 1/2), 3.48 eV for O on Bi (3+), 5.21 eV for O on Mo (4+), 3.89 eV for O on Bi (2+, spin 1/2), 5.05 eV for Mo on O (2+), 6.32 eV for O on Mo (2+), 3.66 eV for O on Bi (+), 4.58 eV for Bi on O (+), 6.66 eV for O on Mo (+, spin 1/2) and 7.63 eV for Mo on O (+, spin 1/2). Where a defect costs more at a greater charge, by these energies it never takes that charge with the Fermi level in the gap. For a lower form of Bi on O (5+), a lower form of Mo on O (6+) and a lower form of Mo on O (7+, spin 1/2) there is only a rough estimate from PBEsol, by which each would pin the Fermi level later. Around the MoO₄ vacancy (2+), its 8 nearest Bi (at first 3.93 to 4.17 Å away) move about 0.05 Å outwards, and its 4 nearest Mo (at first 3.98 to 4.49 Å away) move about 0.05 Å outwards, counted from where the ion's middle was.", "n-type limit: not settled, since the whole cell rearranged around one form of the Mo vacancy (6−), which might pin first. The structures that did settle put it at 1.05 eV or more, counted from the conduction-band bottom into the gap. With the Fermi level at that value, interstitial O (2−) costs nothing. This is with chemical potentials, counted from the elements at 0 K, of 0.00 eV for Bi, −2.59 eV for Mo and −2.18 eV for O, in equilibrium with elemental Bi and solid Bi₂MoO₆ from the Materials Project.", "In that growth, with the Fermi level at the conduction-band bottom, the formation energies, in the order in which the acceptors would pin it, are −2.10 eV for interstitial O (2−), −2.44 eV for Bi on Mo (3−), −2.05 eV for the Bi vacancy (3−), −3.16 eV for the Mo vacancy (6−), −0.44 eV for Bi on Mo (2−, spin 1/2), −0.70 eV for O on Bi (4−, spin 1/2), −0.86 eV for the Mo vacancy (5−, spin 1/2), 0.83 eV for O on Bi (3−), 0.68 eV for the Bi vacancy (2−, spin 1/2), 1.63 eV for Bi on O (4−, spin 1/2), 1.39 eV for Bi on O (3−, spin 1), 2.84 eV for O on Mo (4−), 1.89 eV for Bi on O (2−, spin 1/2), 5.15 eV for Mo on O (4−), 2.78 eV for O on Bi (2−, spin 1/2), 1.51 eV for Bi on Mo (−), 4.69 eV for O on Mo (3−, spin 1/2), 5.73 eV for Mo on O (3−, spin 1/2), 5.46 eV for Mo on O (2−), 2.79 eV for Bi on O (−), 7.39 eV for O on Mo (2−), 4.97 eV for O on Bi (−) and 9.43 eV for O on Mo (−, spin 1/2). Where a defect costs more at a greater charge, by these energies it never takes that charge with the Fermi level in the gap. For O on Bi (5−), a lower form of O on Mo (2−), a lower form of O on Mo (4−), O on Mo (6−), a lower form of Mo on O (2−), a lower form of Mo on O (4−) and Mo on O (−) there is only a rough estimate from PBEsol, by which each would pin the Fermi level later. Interstitial O (2−) has 1 Mo at 2.18 Å, 3 Bi at 2.28 to 2.54 Å and 3 O at 2.51 to 2.66 Å.", "O on Mo (3+) is left out, since it doesn't hold that charge here, and takes electrons from the valence band or from distant atoms. O on Mo (8−) is left out, since it doesn't hold that charge here, and gives electrons to the conduction band or to distant atoms. Whether a defect holds a charge was tested only in PBEsol or r²SCAN, so a state that is left out might be held with the Fermi level between r²SCAN's band edge and HSE06's. One of the runs for Bi on O (4−, spin 1/2) gave no usable energy, so a cheaper form may have been missed. A hole or an electron in a wide orbital that is made of a band's own states is taken to move with that band's edge from r²SCAN to HSE06. The formation energies above include that change, which is 0.30 eV for Bi on O (4−, spin 1/2).", "The remaining notes are on the crystal's structure and ground state.", "The ground state's band edges weren't searched for again with spin–orbit coupling, so its gap with that may be too wide.", "Without spin–orbit coupling, a wide gap in r²SCAN of an oxide of Bi is typically within about 10% of the measured edge of absorption."]}, "run_times": {"this_property": ["Our DFT code, r²SCAN single point (37 atoms, 25 k-points): 18 s on 16 vCPUs (AMD EPYC).", "Our DFT code, HSE06 single point with band energies (37 atoms, 15 k-points, bands at 4 k-points): 6.4 min on 16 vCPUs (AMD EPYC).", "Our DFT code, r²SCAN single point with band energies (37 atoms, 36 k-points, bands at 4 k-points): 24 s on 16 vCPUs (AMD EPYC).", "Our DFT code, r²SCAN DFPT Γ-point phonons, permittivity and Born charges with their ground state (37 atoms, 25 k-points, further k-points of its own for the field's response): 4.8 min on 16 vCPUs (AMD EPYC).", "Our DFT code, r²SCAN DFPT Γ-point phonons with their ground state (37 atoms, 80 k-points): 26 min on 16 vCPUs (AMD EPYC).", "pydefect, finite-size charge corrections, 231 runs: 2 to 5 s each on 4 vCPUs, summing to 8.8 min.", "Its runs, timed or not, include those on the perfect crystal, and any on an element, but not those behind its hull of competing phases."]}}